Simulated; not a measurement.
{"material": "amorphous Ti₃₅Al₃₄Hf₃₁ oxide", "family": "amorphous high-κ oxides", "design": {"base": "Al", "second": "Ti", "second_percent": 35, "third": "Hf", "third_percent": 31, "fourth": null, "fourth_percent": 0, "nitrogen": 0}, "nominal_atomic_percent": {"Al": 12.01, "Hf": 10.95, "O": 64.66, "Ti": 12.37}, "method": "One cell of this glass, which learned potentials quenched from the melt and DFT then relaxed. One cell's values scatter about the glass's. Springs kept the hot anions from pairing. So fast a quench leaves more disorder than a real glass has, and the composition may really crystallise or unmix. VASP then calculated the cells in r²SCAN+rVV10 at one k-point, without spin. A cell counts as relaxed if no force is over 0.15 eV/Å. A learned potential proposes how the ions follow a strain or a field, and directions in which it slides are pinned. That can leave one cell's modulus a fifth too high. The moduli are Voigt's averages, an upper bound. Neighbours are counted within 1.32 times the cation's usual distance to its three nearest anions, and their means are over the cations. The mean bond length averages each kind of bond's median. The formation energy is from the elements' crystals and molecules, whose runs had their own cutoff and k-meshes, with no correction. The electrons' responses are plain r²SCAN's. The spectrum is of independent electrons on a finer mesh, with the empty bands raised by HSE06's shift. Tauc's line is fitted where α is 30,000 to 200,000 per cm, and no gap is given where it ends well below the cells' lowest transitions. The index is at 633 nm, from ε∞ in a finite field, with that spectrum's dispersion.", "check_against_measurements": {"summary": "Against measurements on dense films and bulk glasses of oxides and oxynitrides, this method's mean error, and its root-mean-square error in a change, were: density 1% low and 5% (45 cases); Young's modulus 18% low and 21% (29 cases); index 1% high and 3% (34 cases); dielectric constant κ 3% low and 37% (76 cases); Tauc gap 13% low and 23% (31 cases, and 1 with no value). Over amorphous materials of all sorts, they were 1% high and 2% for 50 bond lengths, and 1% high and 13% for 53 coordination numbers. No formation energy or thermal conductivity was compared.", "properties": {"density": {"bar": "met", "least_change_taken_as_resolved": "12%"}, "Young's modulus": {"bar": "missed, with an error in a change of 21% (23% among films), against a bar of 11% and 64% for predicting no change", "least_change_taken_as_resolved": "26%"}, "refractive index": {"bar": "missed, with an error in a change of 4.1% among films, against a bar of 3.5% and 19% for predicting no change", "least_change_taken_as_resolved": "7%"}, "dielectric constant κ": {"bar": "missed, with an error in a change of 37% (45% among films), against a bar of 15% and 90% for predicting no change", "least_change_taken_as_resolved": "57%"}, "Tauc gap": {"bar": "missed, with an error in a change of 23%, against a bar of 9% and 39% for predicting no change", "least_change_taken_as_resolved": "26%"}, "mean bond length": {"bar": "missed, with an error in a change of 2.7% among films, against a bar of 2% and 22% for predicting no change", "least_change_taken_as_resolved": "4%"}, "mean coordination number": {"bar": "missed, with an error in a change of 13% (15% among films), against a bar of 10% and 69% for predicting no change", "least_change_taken_as_resolved": "17%"}}}, "atoms_in_the_cell": {"Al": 12, "Hf": 11, "O": 64, "Ti": 12}, "density_g_per_cm3": 5.761, "youngs_modulus_gpa": 149.938, "mean_coordination": 5.686, "mean_bond_length_angstrom": 1.973, "formation_energy_ev_per_atom": -3.406, "static_dielectric_constant": 18.263, "refractive_index": 2.099, "tauc_gap_ev": 4.176, "bulk_modulus_gpa": 126.209, "shear_modulus_gpa": 57.58, "electronic_dielectric_constant": 4.236, "hse06_gap_between_levels_at_gamma_ev": 4.106, "failures": [], "structure_from_the_learned_potential": {"cubic_cell_side_angstrom": 10.423, "positions_angstrom": {"Al": [[8.062, 9.398, 4.707], [7.61, 4.191, 5.703], [6.689, 9.561, 1.788], [4.073, 2.862, 2.548], [1.337, 3.941, 1.476], [7.893, 9.814, 9.713], [2.929, 10.355, 8.22], [6.86, 6.76, 10.409], [1.697, 4.622, 4.191], [8.451, 6.921, 7.943], [2.58, 1.246, 0.328], [5.147, 4.313, 0.238]], "Hf": [[3.97, 7.855, 10.396], [3.335, 8.813, 5.696], [1.574, 7.096, 8.172], [5.833, 6.466, 5.206], [9.81, 6.779, 0.822], [0.5, 10.285, 5.35], [3.298, 9.632, 2.638], [3.918, 6.292, 2.79], [7.22, 2.241, 1.51], [7.837, 3.829, 9.029], [6.249, 8.823, 7.355]], "O": [[7.726, 5.615, 4.639], [8.149, 8.682, 8.219], [7.466, 2.245, 7.788], [6.342, 0.685, 3.101], [9.815, 3.321, 8.497], [2.901, 4.224, 2.498], [2.74, 8.717, 9.031], [9.798, 6.796, 3.081], [10.082, 8.752, 1.37], [7.867, 6.129, 1.468], [5.916, 4.685, 6.34], [1.968, 6.309, 3.66], [2.898, 7.71, 1.664], [6.922, 0.128, 5.951], [8.721, 2.281, 2.735], [9.693, 8.594, 5.131], [8.34, 3.414, 0.41], [4.516, 7.263, 6.657], [4.103, 10.412, 4.464], [0.349, 7.813, 9.625], [4.929, 6.121, 0.886], [7.704, 8.755, 3.065], [8.463, 6.228, 9.582], [9.948, 0.928, 7.042], [9.337, 3.249, 5.607], [7.38, 8.45, 0.426], [4.301, 5.241, 4.551], [4.882, 2.016, 6.732], [0.964, 1.334, 4.132], [6.829, 8.271, 5.399], [10.067, 6.639, 7.349], [3.888, 1.033, 9.346], [5.561, 3.496, 1.794], [1.367, 2.568, 0.391], [4.414, 9.762, 7.229], [5.989, 6.634, 3.151], [1.984, 10.107, 1.129], [3.529, 3.8, 10.313], [7.318, 0.445, 0.729], [3.388, 6.314, 9.036], [0.525, 3.787, 3.1], [9.02, 0.567, 4.703], [6.187, 5.188, 9.431], [2.455, 3.667, 5.454], [0.748, 5.418, 0.777], [1.812, 7.554, 6.258], [6.479, 0.004, 8.715], [6.774, 6.757, 7.287], [1.729, 9.042, 4.152], [5.618, 7.652, 9.195], [2.017, 10.195, 6.673], [4.603, 2.612, 4.197], [4.937, 9.2, 1.426], [1.284, 5.083, 8.158], [8.366, 4.895, 7.228], [0.404, 5.396, 5.302], [3.569, 1.343, 1.873], [3.961, 4.353, 7.653], [1.795, 2.476, 7.991], [7.053, 2.56, 5.14], [9.546, 0.196, 9.717], [4.113, 7.932, 4.03], [6.016, 2.772, 9.767], [1.52, 0.454, 9.298]], "Ti": [[4.205, 3.651, 5.784], [8.187, 1.522, 6.239], [0.564, 7.199, 4.493], [9.964, 2.436, 3.946], [5.601, 1.107, 4.704], [2.569, 3.876, 8.771], [10.235, 4.749, 6.965], [5.507, 1.542, 8.441], [5.04, 5.973, 8.002], [0.51, 9.508, 0.038], [7.837, 6.801, 3.138], [0.176, 1.635, 8.611]]}}, "structure_relaxed_by_dft": {"cubic_cell_side_angstrom": 10.385, "positions_angstrom": {"Al": [[8.029, 9.385, 4.68], [7.561, 4.181, 5.7], [6.667, 9.524, 1.776], [4.042, 2.843, 2.558], [1.304, 3.896, 1.455], [7.867, 9.764, 9.677], [2.937, 10.334, 8.171], [6.804, 6.722, 0.011], [1.676, 4.607, 4.155], [8.407, 6.867, 7.904], [2.577, 1.228, 0.319], [5.124, 4.274, 0.243]], "Hf": [[3.947, 7.824, 10.338], [3.337, 8.782, 5.675], [1.566, 7.08, 8.13], [5.789, 6.465, 5.172], [9.772, 6.743, 0.822], [0.511, 10.258, 5.321], [3.291, 9.589, 2.628], [3.908, 6.249, 2.763], [7.166, 2.221, 1.504], [7.842, 3.84, 9.035], [6.239, 8.802, 7.326]], "O": [[7.681, 5.596, 4.632], [8.129, 8.634, 8.197], [7.433, 2.269, 7.768], [6.312, 0.696, 3.086], [9.807, 3.342, 8.482], [2.854, 4.188, 2.511], [2.765, 8.676, 8.929], [9.773, 6.77, 3.041], [10.012, 8.728, 1.38], [7.84, 6.095, 1.469], [5.872, 4.688, 6.334], [1.973, 6.296, 3.649], [2.892, 7.667, 1.657], [6.922, 0.135, 5.94], [8.707, 2.177, 2.689], [9.652, 8.573, 5.105], [8.327, 3.414, 0.457], [4.477, 7.238, 6.647], [4.105, 10.354, 4.442], [0.363, 7.792, 9.611], [4.938, 6.098, 0.867], [7.679, 8.735, 3.045], [8.417, 6.172, 9.547], [9.931, 0.95, 7.02], [9.3, 3.243, 5.595], [7.353, 8.406, 0.421], [4.27, 5.201, 4.534], [4.873, 2.005, 6.71], [0.977, 1.34, 4.097], [6.783, 8.265, 5.359], [10.033, 6.618, 7.338], [3.888, 1.026, 9.327], [5.527, 3.501, 1.824], [1.306, 2.493, 0.408], [4.419, 9.751, 7.192], [5.967, 6.608, 3.125], [1.995, 10.037, 1.098], [3.489, 3.766, 10.327], [7.294, 0.438, 0.711], [3.357, 6.257, 9.018], [0.476, 3.797, 3.073], [8.993, 0.582, 4.702], [6.15, 5.152, 9.386], [2.406, 3.665, 5.446], [0.748, 5.371, 0.724], [1.782, 7.552, 6.219], [6.466, 0.012, 8.685], [6.746, 6.74, 7.231], [1.727, 9.012, 4.115], [5.599, 7.615, 9.152], [2.037, 10.196, 6.62], [4.562, 2.587, 4.208], [4.924, 9.16, 1.411], [1.326, 5.071, 8.007], [8.326, 4.888, 7.21], [0.378, 5.4, 5.255], [3.551, 1.322, 1.874], [3.962, 4.306, 7.65], [1.816, 2.473, 7.999], [7.023, 2.557, 5.128], [9.499, 0.216, 9.672], [4.113, 7.872, 4.027], [6.009, 2.755, 9.782], [1.519, 0.426, 9.243]], "Ti": [[4.16, 3.648, 5.769], [8.186, 1.534, 6.24], [0.571, 7.194, 4.463], [9.913, 2.416, 3.911], [5.581, 1.104, 4.706], [2.558, 3.893, 8.76], [10.2, 4.734, 6.909], [5.501, 1.55, 8.411], [5.034, 5.931, 7.961], [0.482, 9.483, 0.06], [7.813, 6.776, 3.135], [0.189, 1.64, 8.619]]}}, "run_times": ["melt and quench on the learned potential PET-MAD-S 1.6 (with VASP's single points, to correct its pressure), 6 runs (99 to 102 atoms): 3,635 to 12,279 s each on 4 vCPUs (AMD EPYC, Intel Xeon).", "r²SCAN+rVV10 relaxation in VASP, 6 runs (99 to 102 atoms): 339 to 2,996 s each on 16 vCPUs (AMD EPYC, Intel Xeon).", "r²SCAN response to a field in VASP, 4 runs (99 to 102 atoms): 1,204 to 2,258 s each on 16 vCPUs (AMD EPYC, Intel Xeon).", "r²SCAN+rVV10 force constants in VASP, 4 runs (99 to 102 atoms): 732 to 1,026 s each on 16 vCPUs (AMD EPYC).", "r²SCAN+rVV10 elastic constants in VASP, 6 runs (99 to 102 atoms): 753 to 1,406 s each on 16 vCPUs (AMD EPYC, Intel Xeon).", "HSE06 levels in VASP, 4 runs (99 to 102 atoms): 154 to 388 s each on 16 vCPUs (AMD EPYC, Intel Xeon).", "r²SCAN optical spectrum in VASP, 4 runs (99 to 102 atoms): 521 to 1,048 s each on 16 vCPUs (AMD EPYC, Intel Xeon)."]}